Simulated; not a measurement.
{"formula": "LaCoNiAs2", "space_group": "P4/nmm", "property": "band gap", "method": {"name": "HSE06, without phonons or spin–orbit coupling", "program": "dft", "known_error": "In our tests HSE06 closed several narrow gaps, of up to 0.3 eV, and an optical one of 0.75 eV. A zero can also be false where the real crystal has a lower symmetry."}, "notes": ["The run keeps the crystal's symmetry, so it could miss a gap that needs orbitals or charges to order.", "The remaining notes are on the crystal's structure and ground state.", "r²SCAN puts the magnetic metals Cr, Fe and Co too low in energy beside many of their compounds, so one that has been made can seem unstable, most of all where that element is among its competing phases.", "r²SCAN can give a metal moments that are too large, or that the real one lacks, and can choose the wrong order."], "caution": "The crystal's structure or ground state is in some doubt; see the notes after the results.", "values": {"band_gap_eV": 0.0}, "structure": {"origin_choice": 2, "cell": {"a": 4.23, "c": 9.474}, "sites": [["La", "2c", 0.25, 0.25, 0.2466], ["Co", "2a", 0.75, 0.25, 0], ["Ni", "2c", 0.25, 0.25, 0.6153], ["As", "2b", 0.75, 0.25, 0.5], ["As", "2c", 0.25, 0.25, 0.8747]], "relaxed_in": "r²SCAN", "starting_structure": "a calculated one from the Open Quantum Materials Database"}, "ground_state": {"method": "r²SCAN", "program": "dft", "energy_above_hull_meV_per_atom": 44, "band_gap_eV": 0.0, "magnetic_order": "ferromagnetic", "kind_of_order_is_decided_in_this_method": false}, "notes_on_the_results": {"notes": ["Neither spin has a gap at the Fermi level in HSE06.", "The remaining notes are on the crystal's structure and ground state.", "The magnetic order is undecided, since the lowest states are too close to rank with confidence."]}, "run_times": {"this_property": ["HSE06 single point with band energies (10 atoms, 147 k-points, bands at 12 k-points, spin-polarised): 3.4 min on 16 vCPUs (Intel Xeon).", "HSE06 single point (10 atoms, 147 k-points, spin-polarised): 1.8 min on 16 vCPUs (AMD EPYC).", "Together these used 82 vCPU-minutes."]}}